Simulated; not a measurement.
{"formula": "Mg2BrCl3", "space_group": "R-3m", "property": "point defect", "of": {"defect": "Br vacancy"}, "method": {"name": "DD-RSH-CAM supercell at one k-point, with the atoms held where r²SCAN+rVV10 left them after a search in PBEsol, and corrected for its size", "program": "VASP 6.6.1, with our DFT code for the band gap and the permittivities, and pydefect 0.10.1 for the correction", "known_error": "Seven anion vacancies' levels were 0.2 eV from measured ones on average."}, "notes": ["Charges from +1 to −1 were calculated, in a supercell of 48 atoms whose images lie 10.4 Å apart. There, at one mean-value k-point, away from Γ, VASP relaxed seven defect structures with PBEsol, and then, with r²SCAN+rVV10, the best at each charge that the defect held. A relaxation stops, often at its first step in the second functional, once it is predicted to gain under 4 meV more in the first or 8 meV in the second, and that gain is counted. One that runs out of steps may have up to 50 meV left. The size correction (after Kumagai and Oba) uses a static permittivity of 3.5 to 6.3 by axis.", "The remaining notes are on the crystal's structure and ground state.", "The gap of a halide in r²SCAN+rVV10 is typically 25 to 35% too narrow, by our tests."], "caution": "Some of these results are doubtful; see the notes after them.", "structure": {"cell": {"a": 7.346, "c": 18.01}, "sites": [["Mg", "3a", 0, 0, 0], ["Mg", "9e", 0.5, 0, 0], ["Br", "6c", 0, 0, 0.2459], ["Cl", "18h", 0.1657, 0.8343, 0.5921]], "relaxed_in": "r²SCAN+rVV10", "starting_structure": "a calculated one from the Alexandria database"}, "values": {"host_band_gap_eV": 8.42, "stable_charges": [1, 0, -1], "further_charges_may_be_stable": true, "transition_levels": [{"charges": "+1/0", "above_valence_band_eV": 5.74, "below_conduction_band_eV": 2.68}, {"charges": "0/-1", "above_valence_band_eV": 6.12, "below_conduction_band_eV": 2.29}]}, "ground_state": {"method": "r²SCAN+rVV10", "program": "our DFT code", "energy_above_hull_meV_per_atom": 5, "magnetic_order": "none"}, "notes_on_the_results": {"notes": ["VASP then ran DD-RSH-CAM on three of the defect's structures and on the perfect cell, with the atoms held. Those are the states that were stable in r²SCAN or might become so, and the hybrid hasn't tested any other charge. The valence-band top is the perfect cell's highest level, moved by r²SCAN's step from its k-point to the true top, and the gap of 8.4 eV is DD-RSH-CAM's by our DFT code. DD-RSH-CAM's share of exact exchange falls from 100% at short range to 35% at long range, which is the inverse of the crystal's electronic permittivity, and is half way between at 0.4 Å.", "As the Fermi level rises through the gap, the defect's charge goes from +1 to 0, then −1. (+1/0) lies 5.74 eV above the valence-band top and 2.68 eV below the conduction-band bottom. (0/−1) lies 6.12 eV above the valence-band top and 2.29 eV below the conduction-band bottom.", "Counting from the valence-band top, the study from r²SCAN+rVV10's energies, in HSE06's gap of 6.5 eV, has (+1/0) at 4.38 eV; (0/−1) at 5.00 eV. That puts (+1/0) 2.14 eV and (0/−1) 1.52 eV below HSE06's conduction-band bottom.", "At a charge of +1, its 3 nearest Mg (at first 2.64 Å away) move about 0.3 Å outwards. At a charge of 0, with one unpaired electron and 84% of the atoms' spin on three Mg and three Cl, its 3 nearest Mg (at first 2.64 Å away) move about 0.05 Å inwards. At a charge of −1, its 3 nearest Mg (at first 2.64 Å away) move about 0.35 Å inwards.", "The study in r²SCAN has these doubts, which the hybrid hasn't tested. With the Fermi level at the valence-band top, Cl on Br's site and a distant vacancy of Cl together cost 0.8 eV less, so there this vacancy may turn into such a pair."]}, "run_times": {"this_property": ["Our DFT code, r²SCAN DFPT permittivity and Born charges with their ground state (12 atoms, 3×3×3 k-mesh, further k-points of its own for the field's response): 24 s on 4 vCPUs (Intel Xeon).", "Our DFT code, RPA@r²SCAN dielectric matrix at one q-point with its ground state (12 atoms, 4 k-points, 1,170 empty bands, 150 eV screening cutoff): 26 s on 16 vCPUs (Intel Xeon).", "Our DFT code, DD-RSH-CAM single point (12 atoms, 25 k-points): 38 s on 16 vCPUs (Intel Xeon).", "Our DFT code, r²SCAN single point, 2 runs (12 atoms): 6 s (3×3×3 k-mesh) and 7 s (5×5×5 k-mesh) on 4 vCPUs.", "Our DFT code, r²SCAN single point with band energies, 3 runs (12 atoms): from 6 s (3×3×3 k-mesh, bands at 3 k-points) to 8 s (4×4×4 k-mesh, bands at 4 k-points) on 4 vCPUs, summing to 22 s.", "Our DFT code, HSE06 single point (12 atoms, 25 k-points): 17 s on 16 vCPUs (Intel Xeon).", "Our DFT code, r²SCAN DFPT Γ-point phonons, permittivity and Born charges with their ground state (12 atoms, 3×3×3 k-mesh, further k-points of its own for the field's response): 21 s on 16 vCPUs (Intel Xeon).", "pydefect, finite-size charge corrections, 8 runs: 2 to 3 s each on 4 vCPUs, summing to 17 s.", "Its runs, timed or not, include those on the perfect crystal, and the semilocal search for the defect's structures."]}}